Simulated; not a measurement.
{"material": "amorphous Al₄₂Si₃₃Sr₂₅ oxide", "family": "silicate glasses and oxynitrides", "design": {"base": "Al", "second": "Si", "second_percent": 33, "third": "Sr", "third_percent": 25, "fourth": null, "fourth_percent": 0, "nitrogen": 0}, "nominal_atomic_percent": {"Al": 16.54, "O": 60.63, "Si": 12.99, "Sr": 9.84}, "method": "One cell of this glass, which learned potentials quenched from the melt and DFT then relaxed. One cell's values scatter about the glass's. Springs kept the hot anions from pairing. So fast a quench leaves more disorder than a real glass has, and the composition may really crystallise or unmix. VASP then calculated the cells in r²SCAN+rVV10 at one k-point, without spin. A cell counts as relaxed if no force is over 0.15 eV/Å. A learned potential proposes how the ions follow a strain or a field, and directions in which it slides are pinned. That can leave one cell's modulus a fifth too high. The moduli are Voigt's averages, an upper bound. Neighbours are counted within 1.32 times the cation's usual distance to its three nearest anions, and their means are over the cations. The mean bond length averages each kind of bond's median. The formation energy is from the elements' crystals and molecules, whose runs had their own cutoff and k-meshes, with no correction. The electrons' responses are plain r²SCAN's. The spectrum is of independent electrons on a finer mesh, with the empty bands raised by HSE06's shift. Tauc's line is fitted where α is 30,000 to 200,000 per cm, and no gap is given where it ends well below the cells' lowest transitions. The index is at 633 nm, from ε∞ in a finite field, with that spectrum's dispersion.", "check_against_measurements": {"summary": "Against measurements on dense films and bulk glasses of oxides and oxynitrides, this method's mean error, and its root-mean-square error in a change, were: density 1% low and 5% (45 cases); Young's modulus 18% low and 21% (29 cases); index 1% high and 3% (34 cases); dielectric constant κ 3% low and 37% (76 cases); Tauc gap 13% low and 23% (31 cases, and 1 with no value). Over amorphous materials of all sorts, they were 1% high and 2% for 50 bond lengths, and 1% high and 13% for 53 coordination numbers. No formation energy or thermal conductivity was compared.", "properties": {"density": {"bar": "met", "least_change_taken_as_resolved": "12%"}, "Young's modulus": {"bar": "missed, with an error in a change of 21% (23% among films), against a bar of 11% and 64% for predicting no change", "least_change_taken_as_resolved": "26%"}, "refractive index": {"bar": "missed, with an error in a change of 4.1% among films, against a bar of 3.5% and 19% for predicting no change", "least_change_taken_as_resolved": "7%"}, "dielectric constant κ": {"bar": "missed, with an error in a change of 37% (45% among films), against a bar of 15% and 90% for predicting no change", "least_change_taken_as_resolved": "45%"}, "Tauc gap": {"bar": "missed, with an error in a change of 23%, against a bar of 9% and 39% for predicting no change", "least_change_taken_as_resolved": "26%"}, "mean bond length": {"bar": "missed, with an error in a change of 2.7% among films, against a bar of 2% and 22% for predicting no change", "least_change_taken_as_resolved": "4%"}, "mean coordination number": {"bar": "missed, with an error in a change of 13% (15% among films), against a bar of 10% and 69% for predicting no change", "least_change_taken_as_resolved": "17%"}}}, "atoms_in_the_cell": {"Al": 16, "O": 60, "Si": 13, "Sr": 10}, "density_g_per_cm3": 3.249, "youngs_modulus_gpa": 83.219, "mean_coordination": 4.897, "mean_bond_length_angstrom": 2.06, "formation_energy_ev_per_atom": -3.22, "bulk_modulus_gpa": 56.674, "shear_modulus_gpa": 33.148, "failures": [], "structure_from_the_learned_potential": {"cubic_cell_side_angstrom": 11.07, "positions_angstrom": {"Al": [[10.843, 5.566, 10.485], [5.843, 8.499, 0.959], [6.025, 5.467, 8.273], [8.312, 0.326, 4.417], [3.759, 1.47, 6.602], [2.864, 8.236, 4.932], [1.876, 8.297, 2.099], [8.275, 8.208, 4.484], [1.324, 2.118, 7.119], [5.685, 7.075, 5.291], [8.536, 6.648, 7.126], [10.251, 4.298, 7.582], [0.024, 4.686, 2.451], [1.671, 0.099, 0.884], [7.271, 1.696, 1.009], [4.97, 3.637, 10.812]], "O": [[2.243, 1.547, 5.715], [3.892, 6.893, 5.05], [7.385, 5.013, 2.748], [10.063, 5.81, 6.763], [1.326, 9.457, 0.944], [9.538, 0.65, 3.16], [11.066, 1.07, 7.572], [4.447, 5.215, 7.437], [8.964, 2.304, 1.184], [4.3, 9.027, 8.275], [0.858, 3.755, 7.32], [0.353, 7.845, 2.78], [2.825, 9.167, 3.406], [4.884, 2.691, 3.443], [9.298, 0.337, 5.885], [6.579, 0.831, 2.304], [7.029, 1.532, 4.686], [5.468, 8.749, 5.954], [2.83, 7.025, 1.389], [9.975, 8.142, 4.956], [6.048, 7.228, 3.555], [3.858, 4.728, 0.561], [4.954, 2.764, 6.604], [6.534, 6.863, 1.126], [1.546, 2.606, 10.333], [2.453, 0.189, 10.375], [7.595, 5.196, 7.538], [0.391, 8.82, 8.759], [6.33, 3.083, 0.671], [2.881, 9.462, 6.184], [8.541, 7.428, 2.882], [9.474, 2.984, 6.602], [4.687, 0.136, 3.972], [1.28, 7.497, 5.171], [4.76, 9.532, 1.825], [4.26, 2.185, 10.121], [5.966, 4.403, 9.614], [10.763, 5.606, 3.933], [2.835, 0.398, 2.173], [2.74, 1.644, 8.132], [8.585, 1.276, 8.339], [7.56, 7.12, 5.675], [10.27, 5.027, 0.977], [3.239, 4.223, 5.215], [9.293, 9.72, 10.075], [1.776, 4.74, 2.075], [4.793, 0.124, 6.937], [0.126, 0.904, 1.201], [7.361, 9.348, 0.639], [1.533, 5.811, 10.56], [4.928, 8.322, 10.551], [9.049, 8.111, 7.972], [10.038, 7.141, 10.289], [6.238, 7.183, 8.544], [10.912, 2.967, 2.921], [5.779, 5.092, 5.29], [7.907, 9.791, 4.029], [10.089, 4.403, 9.359], [7.54, 0.661, 10.663], [6.692, 9.767, 9.154]], "Si": [[2.736, 1.718, 9.805], [5.613, 8.516, 9.113], [7.192, 6.587, 2.593], [9.512, 1.418, 7.064], [10.15, 1.75, 2.168], [9.985, 8.39, 9.257], [7.726, 10.154, 10.363], [2.462, 5.523, 0.795], [5.788, 1.384, 3.601], [11.048, 7.173, 4.219], [4.416, 9.632, 6.743], [3.884, 10.385, 2.823], [4.597, 4.286, 6.086]], "Sr": [[6.277, 1.609, 8.537], [0.096, 9.675, 6.532], [2.465, 8.698, 10.003], [9.61, 9.378, 1.831], [7.91, 4.866, 0.172], [4.615, 5.109, 3.074], [8.054, 4.264, 5.027], [2.429, 2.535, 3.53], [2.012, 5.697, 6.675], [10.318, 1.948, 10.059]]}}, "structure_relaxed_by_dft": {"cubic_cell_side_angstrom": 11.041, "positions_angstrom": {"Al": [[10.807, 5.591, 10.459], [5.834, 8.469, 0.993], [6.038, 5.409, 8.242], [8.286, 0.32, 4.411], [3.741, 1.437, 6.579], [2.862, 8.21, 4.913], [1.887, 8.269, 2.091], [8.256, 8.196, 4.463], [1.324, 2.132, 7.116], [5.685, 7.046, 5.256], [8.543, 6.632, 7.078], [10.228, 4.312, 7.569], [0.021, 4.682, 2.445], [1.663, 0.087, 0.868], [7.226, 1.7, 1.012], [4.965, 3.607, 10.773]], "O": [[2.211, 1.507, 5.71], [3.896, 6.874, 5.016], [7.404, 4.977, 2.731], [10.107, 5.849, 6.784], [1.316, 9.414, 0.933], [9.511, 0.638, 3.162], [11.035, 1.088, 7.58], [4.441, 5.204, 7.427], [8.927, 2.28, 1.171], [4.284, 8.927, 8.25], [0.864, 3.764, 7.335], [0.378, 7.797, 2.782], [2.798, 9.16, 3.405], [4.845, 2.709, 3.457], [9.282, 0.355, 5.87], [6.517, 0.839, 2.3], [7.012, 1.549, 4.675], [5.486, 8.707, 5.947], [2.85, 7.003, 1.388], [9.954, 8.138, 4.944], [6.048, 7.19, 3.518], [3.86, 4.73, 0.506], [4.918, 2.748, 6.556], [6.542, 6.826, 1.096], [1.542, 2.602, 10.313], [2.427, 0.165, 10.321], [7.606, 5.176, 7.486], [0.373, 8.839, 8.671], [6.3, 3.11, 0.719], [2.893, 9.432, 6.167], [8.539, 7.415, 2.862], [9.47, 3.0, 6.575], [4.646, 0.163, 4.005], [1.285, 7.477, 5.181], [4.775, 9.505, 1.878], [4.251, 2.139, 10.137], [5.982, 4.262, 9.52], [10.741, 5.576, 3.943], [2.83, 0.404, 2.152], [2.748, 1.657, 8.113], [8.546, 1.31, 8.32], [7.552, 7.085, 5.638], [10.24, 5.074, 0.984], [3.175, 4.234, 5.224], [9.267, 9.742, 10.027], [1.773, 4.725, 2.044], [4.782, 0.104, 6.957], [0.116, 0.879, 1.19], [7.35, 9.314, 0.632], [1.532, 5.827, 10.506], [4.888, 8.333, 10.568], [8.964, 8.09, 7.966], [10.046, 7.19, 10.277], [6.218, 7.1, 8.633], [10.874, 2.961, 2.893], [5.745, 5.075, 5.262], [7.84, 9.769, 4.036], [10.045, 4.418, 9.348], [7.465, 0.672, 10.631], [6.658, 9.724, 9.124]], "Si": [[2.728, 1.701, 9.783], [5.591, 8.462, 9.131], [7.205, 6.55, 2.567], [9.487, 1.436, 7.049], [10.116, 1.728, 2.157], [9.945, 8.409, 9.202], [7.688, 10.142, 10.329], [2.464, 5.513, 0.77], [5.753, 1.4, 3.609], [11.024, 7.144, 4.229], [4.426, 9.582, 6.74], [3.87, 10.372, 2.835], [4.555, 4.278, 6.063]], "Sr": [[6.239, 1.612, 8.514], [0.167, 9.72, 6.453], [2.424, 8.63, 9.941], [9.642, 9.285, 1.742], [7.897, 4.841, 0.138], [4.599, 5.107, 3.033], [7.983, 4.176, 4.99], [2.387, 2.533, 3.547], [2.001, 5.729, 6.746], [10.293, 1.935, 10.03]]}}, "run_times": ["melt and quench on the learned potential PET-MAD-S 1.6 (with VASP's single points, to correct its pressure), 6 runs (97 to 104 atoms): 6,345 to 15,349 s each on 4 vCPUs (AMD EPYC).", "r²SCAN+rVV10 relaxation in VASP, 6 runs (97 to 104 atoms): 353 to 984 s each on 16 vCPUs (AMD EPYC, Intel Xeon).", "r²SCAN response to a field in VASP, 4 runs (99 to 104 atoms): 650 to 1,963 s each on 16 vCPUs (AMD EPYC, Intel Xeon).", "r²SCAN+rVV10 force constants in VASP, 4 runs (99 to 104 atoms): 605 to 729 s each on 16 vCPUs (AMD EPYC, Intel Xeon).", "r²SCAN+rVV10 elastic constants in VASP, 6 runs (97 to 104 atoms): 835 to 1,084 s each on 16 vCPUs (AMD EPYC, Intel Xeon).", "HSE06 levels in VASP, 4 runs (99 to 104 atoms): 130 to 241 s each on 16 vCPUs (AMD EPYC, Intel Xeon).", "r²SCAN optical spectrum in VASP, 4 runs (99 to 104 atoms): 412 to 779 s each on 16 vCPUs (AMD EPYC, Intel Xeon)."]}